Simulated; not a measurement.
{"formula": "Hf2SnC", "space_group": "P6_3/mmc", "property": "relaxed structure and ground state", "method": {"name": "revPBE", "program": "dft", "in_general": "The crystal is relaxed with density functional theory in a plane-wave PAW code, using revPBE, a GGA functional, with spin. DFT starts from a learned potential's guess (PET-MAD or PET-OMat) where that lies near the starting structure, and from the starting structure too where the guess goes far. A few collinear magnetic orders are tried wherever a moment survives, and the relaxation keeps the starting symmetry unless such an order lowers it. All this is at 0 K, for perfectly ordered crystals, without zero-point energy, spin–orbit coupling, a Hubbard U or long-range dispersion forces."}, "values": {"volume_Å3_per_atom": 17.8, "density_g_per_cm3": 11.38, "formation_energy_eV_per_atom": -0.717, "band_gap_eV": 0.0, "magnetic_order": "none"}, "structure": {"cell": {"a": 3.353, "c": 14.628}, "sites": [["Hf", "4f", "1/3", "2/3", 0.5845], ["Sn", "2c", "1/3", "2/3", 0.25], ["C", "2a", 0, 0, 0]], "relaxed_in": "revPBE", "starting_structure": "a calculated one from the Materials Project", "before_relaxation": {"space_group": "P6_3/mmc", "cell": {"a": 3.327, "c": 14.416}, "sites": [["Hf", "4f", "1/3", "2/3", 0.5844], ["Sn", "2c", "1/3", "2/3", 0.25], ["C", "2a", 0, 0, 0]]}}, "notes_on_the_results": {"notes": ["Relaxed Hf₂SnC: space group P6_3/mmc, 8 atoms in the primitive cell, 17.80 Å³ per atom, 11.38 g/cm³", "Neighbours: Hf has 3 C at 2.30 Å, 3 Sn at 3.10 Å and 9 Hf (3 at 3.14 and 6 at 3.35 Å). Sn has 6 Hf at 3.10 Å and 6 Sn at 3.35 Å [anticuboctahedron]. C has 6 Hf at 2.30 Å [CHf₆ octahedron, angles 86 to 94°].", "Formation energy: −0.717 eV per atom, from hcp Hf (space group P6_3/mmc), grey Sn (space group Fd-3m) and graphite (space group P6_3/mmc).", "Magnetism: no moments. No lower state came from starting with parallel spins.", "Band gap (revPBE): none, so it is a metal. The density of states at the Fermi level, averaged over about 0.1 eV, is 0.42 per eV per atom."]}, "run_times": {"this_calculation": ["revPBE single point, 5 runs (8 atoms): from 4 s (363 k-points, light settings) to 8 s (900 k-points) on 4 vCPUs (AMD EPYC), summing to 28 s.", "revPBE relaxation, 2 runs (8 atoms, 5 steps): 7 s (363 k-points) and 14 s (900 k-points) on 4 vCPUs (AMD EPYC).", "revPBE single point with band energies (8 atoms, 432 k-points, bands at 150 k-points): 10 s on 4 vCPUs (AMD EPYC).", "Together these used 3.9 vCPU-minutes."]}}